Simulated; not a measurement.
{"formula": "CoCr3(PO4)6", "space_group": "P1", "property": "plasma frequency and Fermi velocity", "method": {"name": "r²SCAN+U (U = 2.3 eV on Co and 1 eV on Cr)", "program": "The DFT code and BoltzTraP2 26.3.1", "known_error": "In our tests on 28 metals, its plasma frequencies missed the measured ones by 13% in the median and were mostly too high, most of all in the magnets Fe and FeSn, at 1.7 and 2.6 times the measured."}, "notes": ["BoltzTraP2 interpolated the bands from 1922 irreducible k-points. The sums over the Fermi surface are at 300 K, without spin–orbit coupling. The plasma frequency is Drude's, unscreened. All electrons are taken to have one mean free path λ, which isn't calculated. Correlations that make electrons heavier are left out.", "These figures depend on the U, and this method can leave a real Mott insulator metallic.", "These are the figures of the magnetic order that is given, and can change much with that order.", "The remaining notes are on the crystal's structure and ground state.", "r²SCAN+U can choose the wrong magnetic order, or give one to a crystal that really has none.", "With a U, an order of the d orbitals can distort a crystal far more than it really does."], "caution": "Some of these results are doubtful; see the notes after them.", "structure": {"cell": {"a": 8.197, "b": 8.204, "c": 8.567, "alpha": 90.14, "beta": 118.36, "gamma": 119.88}, "sites": [["Co", "1a", 0, 0, 0], ["Cr", "1a", 0.0093, 0.5026, 0.51], ["Cr", "1a", 0.5593, 0.7746, 0.3453], ["Cr", "1a", 0.5721, 0.279, 0.8618], ["P", "1a", 0.0646, 0.8868, 0.6807], ["P", "1a", 0.0668, 0.667, 0.1789], ["P", "1a", 0.5027, 0.6069, 0.6816], ["P", "1a", 0.5063, 0.3911, 0.1766], ["P", "1a", 0.778, 0.1056, 0.1763], ["P", "1a", 0.7898, 0.1715, 0.6803], ["O", "1a", 0.0135, 0.8193, 0.1534], ["O", "1a", 0.0355, 0.8702, 0.8441], ["O", "1a", 0.1079, 0.6365, 0.3691], ["O", "1a", 0.1236, 0.738, 0.6648], ["O", "1a", 0.2578, 0.0908, 0.7107], ["O", "1a", 0.2755, 0.5256, 0.6616], ["O", "1a", 0.2867, 0.7397, 0.1901], ["O", "1a", 0.3297, 0.1908, 0.1617], ["O", "1a", 0.4546, 0.5449, 0.1992], ["O", "1a", 0.473, 0.6314, 0.4953], ["O", "1a", 0.5288, 0.4071, 0.0098], ["O", "1a", 0.56, 0.4537, 0.7208], ["O", "1a", 0.596, 0.1256, 0.0206], ["O", "1a", 0.6181, 0.1513, 0.7197], ["O", "1a", 0.652, 0.9031, 0.1965], ["O", "1a", 0.655, 0.005, 0.4973], ["O", "1a", 0.6677, 0.8015, 0.8374], ["O", "1a", 0.7327, 0.4651, 0.3564], ["O", "1a", 0.8523, 0.8313, 0.4969], ["O", "1a", 0.8892, 0.4675, 0.0243], ["O", "1a", 0.9021, 0.3726, 0.6494], ["O", "1a", 0.9031, 0.2626, 0.3604], ["O", "1a", 0.9503, 0.1289, 0.1382], ["O", "1a", 0.9804, 0.1681, 0.8363]], "relaxed_in": "r²SCAN+U (U = 2.3 eV on Co and 1 eV on Cr)", "starting_structure": "a calculated one from the Alexandria database"}, "values": {"plasma_frequency_eV": 0.42, "rms_fermi_velocity_1e5_m_per_s": 0.64, "resistivity_times_mean_free_path_1e-16_ohm_m2": 198, "lowest_plasma_frequency_eV": 0.28, "highest_plasma_frequency_eV": 0.55, "resistivity_times_mean_free_path_along_best_axis_1e-16_ohm_m2": 124, "resistivity_times_mean_free_path_along_worst_axis_1e-16_ohm_m2": 344, "spin_polarisation_of_current_percent": 100}, "ground_state": {"method": "r²SCAN+U", "program": "dft", "energy_above_hull_meV_per_atom": 108, "magnetic_order": "ferromagnetic", "kind_of_order_is_decided_in_this_method": false}, "notes_on_the_results": {"notes": ["The plasma frequency is 0.55 eV at 7° from the normal to the bc plane, 0.37 at 23° from b and 0.28 at 22° from [011], with a root mean square of 0.42.", "The resistivity times λ is 124 × 10⁻¹⁶ Ω m² at 7° from the normal to the bc plane, 239 at 23° from [01−1] and 344 at 22° from [011], with a harmonic mean of 198.", "The mean plasma frequency is 0.42 eV for the majority spin and 0.00 eV for the minority spin, which add in squares. In these sums the two spins have 0.20 and 0.00 states per eV and atom. With one relaxation time, the current's spin polarisation is 100%, in favour of the majority spin.", "In this method it has few carriers, whose number rests on a slight overlap of the bands, so these figures are only rough.", "The remaining notes are on the crystal's structure and ground state.", "The crystal's relaxation began in space group R3 with 34 atoms in the primitive cell, and didn't keep that symmetry.", "The crystal comes out as a metal with its U, which suits insulators: a U favours moments, and an order of charges or orbitals that would open a gap can be missed."]}, "run_times": {"this_property": ["r²SCAN+U single point with band energies, 13 runs (34 atoms, 6×6×6 k-mesh, spin-polarised): from 3.3 min (bands at 112 k-points) to 6.7 min (bands at 320 k-points) on 16 vCPUs (AMD EPYC), summing to 61 min.", "BoltzTraP2, band interpolation and Boltzmann transport, 4 runs (34 atoms, 14 bands): from 3 s (112 irreducible k-points) to 21 s (1,922 irreducible k-points) on 4 vCPUs (AMD EPYC), summing to 34 s.", "Together these used 16 vCPU-hours."]}}